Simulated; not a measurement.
{"formula": "Rb2PaI5Br", "space_group": "I4mm", "property": "refractive index and optical absorption", "method": {"name": "r²SCAN+rVV10 by independent particles, moved to HSE06's gap, without excitons, local fields, phonons or spin–orbit coupling", "program": "dft", "known_error": "We have no test on magnets, and in our tests on 54 other crystals with direct gaps over 1.2 eV, it missed the refractive index measured below the gap by 3% on average."}, "notes": ["Spin–orbit coupling, which is left out, splits a partly filled f shell, and may change the gap and this spectrum markedly.", "The onsets share the error of HSE06's gap. We have no test on such magnets, and in our tests on four magnetic dioxides of actinides HSE06 missed the measured gap by 0.3 eV on average.", "The remaining notes are on the crystal's structure and ground state.", "Few compounds of Pa have been made, so a missing competing phase is likelier than usual.", "A partly filled 5f shell has several states in r²SCAN, and a calculation can end in one that is up to 0.1 eV per atom above the lowest, with another gap and another ranking of the magnetic orders.", "r²SCAN puts the filled 5f levels of protactinium too high and the empty ones too low, so the real gap may be much wider than r²SCAN's, as it was by 1.5 to 2 eV in our tests of three dioxides.", "With spin–orbit coupling a gap in r²SCAN+rVV10 is usually too narrow, so it needn't be nearer the real one than the gap without.", "r²SCAN+rVV10 can choose the wrong magnetic order, or give one to a crystal that really has none."], "caution": "Some of these results are doubtful; see the notes after them.", "values": {"refractive_index_at_long_wavelengths": 1.84, "electronic_permittivity": 3.38, "refractive_index_at_589_nm": 1.88, "refractive_index_at_589_nm_by_polarisation": {"across c": 1.89, "along c": 1.87}, "birefringence_at_long_wavelengths": 0.013, "birefringence_at_589_nm": 0.015, "abbe_number": 29, "onset_of_direct_absorption_at_1_per_μm_eV": 4.22, "onset_above_band_gap_eV": 0.99, "onset_of_direct_absorption_at_10_per_μm_eV": 5.22, "direct_absorption_at_589_nm_per_μm": 0, "efficiency_of_an_ideal_solar_cell_0.5_μm_thick_by_direct_absorption_percent": 0.1}, "structure": {"cell": {"a": 8.367, "c": 11.305}, "sites": [["Rb", "4b", 0, 0.5, 0], ["Pa", "2a", 0, 0, 0.2541], ["I", "2a", 0, 0, 0.9889], ["I", "8c", 0.2444, 0.2444, 0.7472], ["Br", "2a", 0, 0, 0.4987]], "relaxed_in": "r²SCAN+rVV10", "starting_structure": "a calculated one from the Alexandria database"}, "ground_state": {"method": "r²SCAN+rVV10", "program": "dft", "energy_above_hull_meV_per_atom": 25, "magnetic_order": "antiferromagnetic"}, "notes_on_the_results": {"notes": ["Every transition is moved up by 2.06 eV, which makes the least direct gap 3.23 eV, as in HSE06. That is also its band gap.", "The transition across r²SCAN+rVV10's least direct gap is forbidden or nearly so: its Kane energy 2|p|²/m is under 0.01 eV. The first transition at that point whose mean Kane energy is 1 eV or more lies 3.04 eV higher.", "Direct absorption that is under 1 per μm, but can still matter in a thick piece, begins at the least direct gap of 3.23 eV.", "Some polarisation reaches 1 per μm at 4.14 eV, and at 4.31 eV all of them do, a spread of 0.17 eV. By axis, it is first reached at 4.30 eV across c and 4.14 eV along c.", "Up to 10 eV, the mean ε₂, smoothed by 0.1 eV, has peaks of 3.8 at 6.7 eV and 6.6 at 9.4 eV.", "The shift exceeds the gap that it corrects, so the strength of the absorption near the edge is uncertain. Where that absorption is strong, the index is uncertain too, even at long wavelengths. In a magnet one shift for all transitions is crude, and those within an ion's own shell, which colour many such crystals, are missing. With Pa, spin–orbit coupling could lower the edge by anything from almost nothing to about 1.2 eV, and no value from this spectrum is corrected for that. If p, d or f levels of Pa and I form a band edge, spin–orbit coupling mixes them, which can brighten a weak or forbidden transition, though not one that parity forbids, and can shrink the spread between polarisations. r²SCAN+rVV10 misplaces the f levels of Pa, so the transitions from or to them are unreliable.", "The order of its spins splits polarisations that the given structure makes alike, so the spread of the onsets is unsure, and the birefringence may owe something to that order.", "The remaining notes are on the crystal's structure and ground state.", "The ground state's moments on protactinium are the spins alone, without the orbital moments that spin–orbit coupling brings. The real moments on protactinium, and their order, may be quite different, or they may vanish.", "The spins lie 8.2 Å or more apart and hardly couple, so they would be paramagnetic at all but the lowest temperatures."]}, "run_times": {"this_property": ["HSE06 single point with band energies, 2 runs (18 atoms, 8 k-points, bands at 3 k-points, spin-polarised): 4.6 to 7.0 min each on 32 vCPUs (Intel Xeon).", "PBEsol+U single point, 2 runs (18 atoms, 4 k-points, spin-polarised): 21 to 26 s each on 4 vCPUs (Intel Xeon).", "PBEsol+U search for the lowest filling of the orbitals (18 atoms, 4 k-points, spin-polarised, light settings): 20 s on 4 vCPUs (Intel Xeon).", "r²SCAN+rVV10 single point with independent-particle optics, 2 runs (18 atoms, 64 k-points, spin-polarised): 3.0 min (1 k-point for the optics, 57 empty bands) and 43 min (154 empty bands, k·p interpolation between the k-points) on 16 vCPUs (Intel Xeon).", "Together these used 19 vCPU-hours."]}}